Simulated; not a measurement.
{"film": "amorphous In–Ga oxide (In:Ga = 1:5)", "defect": "one added H", "method": "Plane-wave PAW DFT in VASP 6.6.1, with the potentials In_d, Ga_d_GW, Zn, O and H, at 450 eV, in a periodic amorphous cell of about 72 metal atoms, made self-consistent at the one k-point (¼, ¼, ¼). Each run begins with a rough one in PBEsol, which in a charged cell gives a BRMIX warning, as it starts from neutral atoms. Every run is a single point at a structure that r²SCAN relaxed in our DFT code, in a cell that a learned potential had quenched. A defect's structure is a minimum from a search about one site. It needn't be the lowest there, nor its charge the stable one. The cell has one defect for about 100 O, and a uniform background cancels any charge. Its O are matched to the perfect film's by the least movement, which also names any vacant site, and a distance from the defect is from the nearest of that site and its H. r²SCAN and LAK are meta-GGAs, and HSE06 is a screened hybrid. A quadrupole coupling, as NMR sees it, is C_Q = eQV_zz/h, where V_zz is the largest principal value in size of the electric field gradient at the nucleus, with the atoms at rest and no spin. η is that tensor's asymmetry, from 0 to 1, and near 1 the sign of C_Q means little. Q is 2.85783 for ²H, −25.58 for ¹⁷O, 772 for ¹¹⁵In, 107 for ⁷¹Ga and 122 for ⁶⁷Zn, in mb (Pyykkö, Mol. Phys. 116, 1328, 2018), the last good to 8%. The cores are frozen, so their polarisation is left out. The atoms described are any H, any hydroxyl's O, the nearest metal to any H on metal and, where electrons are trapped, the nearby metal or pair of metals whose spheres gain most s electrons in r²SCAN. Beside an H, those must also match the metals that hold the electrons in our DFT code. If that leaves no O or no metal, the most changed one is added, which is that within 4 Å whose 1s level the defect moves most, up or down. In, Ga and Zn count as bonded to O within 2.65, 2.35 and 2.5 Å, and to H within 2.45, 2.2 and 2.25, and H to O within 1.3.", "film's_making": "The film is modelled by 8 cubic, periodic and stoichiometric cells of 180 atoms, with no surface and no hydrogen of their own. A learned potential cooled each from a melt, at 10 K/ps from 1,900 to 700 K, at no pressure. r²SCAN relaxed the cells to zero pressure, though a cube keeps a shear stress of about 1 GPa, and aged them: it put a vacancy (neutral, and +2) or a proton at each O, or a hydride beside each metal atom, relaxed, undid that and relaxed again, and kept any form that was over 0.04 eV lower with no O–O or metal–metal bond. A wider search can still find lower ones. A sputtered or ALD film isn't made so, and its structure may differ.", "known_errors": "Against PySCF's r²SCAN with all electrons in 11 small molecules, the gradients at In, Ga and Zn were on average 10 to 12% too small with the usual potentials, and 2 to 4% with semicore ones, which free the next s and p shells. With either they were about 4% too small at O, and 3% too large at H. In four cells of amorphous InGaZnO₄, semicore potentials raised In's by 10%, Ga's by 9% and Zn's by 4%. No value here is corrected for that. In five defects' cells with the usual potentials, a cutoff of 600 eV or four k-points moved an element's in r²SCAN by under 1% on average. No larger cell was tried, and no second code has repeated a film.", "lab_check": "Against seven measured couplings of Zn, Ga and O in crystalline oxides and hydroxides, r²SCAN's median miss was 20%, which misses our bar of 15%, LAK's 20% and HSE06's 18%. r²SCAN's were 20 to 26% too small at three Ga, 43% at the one Zn, and up to 17% too large at three O. With semicore potentials, which we tried afterwards, its median miss was 18%. We found none at In or H, or in a film.", "series": "Quadrupole couplings: added H atoms in amorphous In–Ga oxide (In:Ga = 1:5)", "cell": {"name": "cell 4, site 106", "atoms_with_no_defect": "In12 Ga60 O108", "side_Å": 13.06, "film's_density_g/cm³": 5.5}, "charge": "−1", "hydrogen_is": "a hydroxyl", "atoms_within_4_Å_of_the_defect_or_described_below,_by_their_numbers_in_this_cell,_xyz_in_Å": "H 180: 0.00 0.00 0.00; O 173: 0.48 0.11 -0.86; O 76: -1.42 -0.22 1.09; Ga 59: 2.22 0.84 -0.58; O 127: 1.76 0.84 1.48; O 156: 0.85 -2.23 0.57; Ga 62: -0.81 0.53 -2.27; Ga 27: -0.58 -2.34 -0.81; O 82: -0.84 2.49 0.55; Ga 19: -2.33 1.35 0.37; Ga 40: 0.45 2.13 1.83; O 99: -1.07 -1.37 -2.37; O 86: -2.44 0.88 -1.44; Ga 60: -1.68 0.34 2.84; O 160: 1.91 2.69 -0.45; Ga 30: -2.51 -2.12 0.83; Ga 42: 0.31 -2.56 2.27; O 106: -0.42 2.54 -2.29; O 133: 2.11 1.20 -2.61; O 152: -0.29 1.43 3.43; O 162: 1.02 -1.25 3.42; Ga 44: 2.45 -0.13 2.87; O 93: 0.83 -3.33 -1.66; O 108: -1.51 -2.58 2.43; Ga 34: -0.79 3.72 -0.88; O 171: 3.89 0.18 -0.65", "about_this_form": ["Its H is bonded as at charge +1, and metals nearby trap the two further electrons. Except in Ga-rich films with no In, such forms nearly always lie over their site's form at +1 in HSE06, even with the Fermi level at the conduction edge."], "nuclei": [{"nucleus": "²H of atom 180", "is": "a hydroxyl's H", "neighbours_(and_how_many_O_each_metal_has)": "nearest O at 0.986 and 1.80 Å; its O has Ga at 1.91 Å (5 O), Ga at 1.96 Å (5 O)", "C_Q_MHz": {"r²SCAN": 0.223, "LAK": 0.222, "HSE06": 0.225}, "η": {"r²SCAN": 0.07, "LAK": 0.07, "HSE06": 0.07}}, {"nucleus": "¹⁷O of atom 173", "is": "a hydroxyl's O", "neighbours_(and_how_many_O_each_metal_has)": "Ga at 1.91 Å (5 O), Ga at 1.96 Å (5 O); H at 0.986 Å", "from_the_defect_Å": 0.99, "in_the_perfect_film": "Ga at 1.88 Å (5 O), Ga at 1.88 Å (5 O), Ga at 1.97 Å (5 O)", "moved_from_there_Å": 0.13, "in_the_perfect_film_in_r²SCAN": {"C_Q_MHz": 4.89, "η": 0.57}, "C_Q_MHz": {"r²SCAN": 6.7, "LAK": 6.62, "HSE06": 6.82}, "η": {"r²SCAN": 0.53, "LAK": 0.63, "HSE06": 0.52}}, {"nucleus": "⁷¹Ga of atom 27", "is": "a metal with a share of the trapped electrons", "neighbours": "O at 1.90, 1.92 and 1.98 Å; nearest metal Ga at 2.54 Å", "from_the_defect_Å": 2.54, "in_the_perfect_film": "O at 1.88, 1.90, 1.91, 1.93 and 1.95 Å; nearest metal Ga at 2.82 Å", "moved_from_there_Å": 0.86, "s_electrons_gained_in_r²SCAN": 0.14, "in_the_perfect_film_in_r²SCAN": {"C_Q_MHz": -7.9, "η": 0.83}, "C_Q_MHz": {"r²SCAN": 39.4, "LAK": 40.2, "HSE06": 40.3}, "η": {"r²SCAN": 0.38, "LAK": 0.42, "HSE06": 0.4}}, {"nucleus": "⁷¹Ga of atom 30", "is": "a metal with a share of the trapped electrons", "neighbours": "O at 1.94, 2.00, 2.01 and 2.20 Å; nearest metal Ga at 2.54 Å", "from_the_defect_Å": 3.38, "in_the_perfect_film": "O at 1.82, 1.85, 1.88 and 1.89 Å; nearest metal Ga at 3.14 Å", "moved_from_there_Å": 0.34, "s_electrons_gained_in_r²SCAN": 0.08, "in_the_perfect_film_in_r²SCAN": {"C_Q_MHz": -11.7, "η": 0.14}, "C_Q_MHz": {"r²SCAN": -13.6, "LAK": -15.3, "HSE06": -14.6}, "η": {"r²SCAN": 0.14, "LAK": 0.12, "HSE06": 0.13}}], "other_atoms_within_4_Å": {"columns": "the atom (and its neighbours), its distance from the defect in Å, C_Q in MHz in the perfect film in r²SCAN, the same here in r²SCAN, LAK and HSE06, and η here in r²SCAN", "rows": ["O 76 (Ga3) 1.81 4.82 -2.76 -2.68 -2.79 0.86", "Ga 59 (5 O) 2.44 -25.5 -25.5 -25.6 -26.7 0.47", "O 127 (Ga3) 2.45 5.55 5.65 5.30 5.85 0.42", "O 156 (Ga3) 2.46 4.25 4.01 3.71 4.19 0.51", "Ga 62 (5 O) 2.47 19.7 10.2 10.3 10.5 0.36", "O 82 (Ga3) 2.68 6.48 6.51 6.13 6.71 0.44", "Ga 19 (5 O, was 4 O) 2.72 27.5 -16.5 -16.6 -17.2 0.98", "Ga 40 (4 O) 2.85 14.1 12.8 12.7 13.1 0.25", "O 99 (Ga3) 2.94 3.12 5.23 4.88 5.44 0.18", "O 86 (InGa2) 2.97 5.78 5.20 4.78 5.48 0.17", "Ga 60 (4 O) 3.32 20.2 13.5 13.6 14.0 0.92", "O 160 (Ga3) 3.32 4.71 4.88 4.66 5.02 0.35", "Ga 42 (4 O) 3.43 17.7 7.5 7.6 8.0 0.96", "O 106 (Ga4) 3.44 -3.13 -2.82 -2.67 -2.92 0.32", "O 133 (Ga3) 3.56 4.84 4.76 4.47 4.91 0.96", "O 152 (Ga3) 3.73 6.78 6.10 5.79 6.27 0.30", "O 162 (Ga3) 3.78 4.89 6.07 5.71 6.27 0.30", "Ga 44 (4 O) 3.78 27.0 25.7 25.7 26.5 0.41", "O 93 (Ga3) 3.81 4.36 4.67 4.33 4.87 0.59", "O 108 (Ga3) 3.85 5.93 5.21 4.89 5.37 0.32", "Ga 34 (4 O) 3.91 28.1 27.2 27.1 28.1 0.51", "O 171 (Ga2) 3.95 -6.74 -6.13 -5.82 -6.31 0.84"]}, "run_times": ["r²SCAN ground state, with core levels and field gradients, in VASP, 2 runs (180 to 181 atoms): 532 to 686 s each on 16 vCPUs (AMD EPYC, Intel Xeon).", "LAK ground state, with core levels and field gradients, in VASP (181 atoms): 713 s on 16 vCPUs (AMD EPYC).", "HSE06 ground state, with core levels and field gradients, in VASP (181 atoms): 3,224 s on 16 vCPUs (AMD EPYC)."]}